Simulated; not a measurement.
{"property": "formation energy and charge levels of a defect in a 2D semiconductor or insulator", "host": "monolayer WS₂ (2H) under 2% biaxial compression", "formula": "WS2", "defect": "an adatom of W", "symbol": "W_ad", "series": ["Adatoms on monolayer WS₂ under 2% biaxial compression, with what is put in changing", "W_ad in monolayer WS₂, with the biaxial strain changing"], "method": "Plane-wave PAW DFT in our DFT code, on a free-standing monolayer that repeats only in its plane, with no symmetry and no vibrations. r²SCAN+rVV10 made 123 rough relaxations in a cell of 48 sites at one k-point, from different sites, remade bonds, random moves and net spins, and from the lowest neutral shapes among 120 relaxations in the learned potential PET-MAD and in another. r²SCAN+rVV10 relaxed the lowest few at each charge in the main cell of 108 sites at Γ, and HSE06, which has no dispersion here, relaxed the lowest few of those, and each charge's shape at the next. r²SCAN+rVV10 also tried HSE06's lowest. rev-vdW-DF2 relaxed only r²SCAN+rVV10's lowest, or failing that HSE06's. Each of these three functionals has its own lattice, which is strained and held. Forces were brought under 0.025 eV/Å. The charges from −2 to +2 were tried. The screened hybrid is a single point on HSE06's structure. It is r²SCAN with a share of exact exchange that follows the sheet's calculated screening, from 7% at short range to 100% at long range. Spin–orbit coupling is only in the values that name it, which are single points with any moment along the normal. Each listed charge's lowest state in the main cell was tested by our DFT code's search for lower electronic states. A charged cell is corrected to a lone defect by our own form of the dielectric-slab correction (after Komsa and others, Phys. Rev. X 4, 031044), with r²SCAN+rVV10's static polarisabilities and the far atoms' potentials.", "lab_check_and_known_error": "This kind missed its lab check for levels, sites and ionisation energies, and passed it for the type of doping. The levels were measured by tunnelling in Mo and W dichalcogenides on substrates, while these sheets are free, and are themselves uncertain by 0.1 to 0.35 eV. With spin–orbit shifts added, HSE06's one-electron levels missed 21 measured depths by 0.30 eV on average (14% of the gap, against a mark of 10%), mostly by being shallower, and ordered 87% of clearly different pairs rightly. Its charge transition levels missed 12 by 0.29 eV (15%), the screened hybrid's by 0.27 (14%), and both ordered only 55% rightly. HSE06 had the measured type of doping in 24 of 26 cases, and the site, shape or spin in 10 of 14, some of them measured on thicker crystals, and two hosts' ionisation energies missed by 3% on average. Before doubtful measurements were set aside those were 25 of 29, 10 of 15 and, for three hosts, 6%. No formation energy was checked against a measurement. In r²SCAN+rVV10, and mostly in Mo and W dichalcogenides, a cell about twice as large moved formation energies and levels by 0.02 eV on average (under 1% of the mean energy or gap), though a shallow carrier's can move by 0.2. In that functional VASP repeated 49 formation energies to 0.02 eV on average (0.7% of their mean size), and 99 levels to under 0.01 eV (0.3% of the gap). In 59 cases from across this kind, a search with three times the starts found an HSE06 state that was over 0.1 eV lower (4% of a typical gap) at 10 of 195 charges, by up to 0.85 eV, though at none in a Mo or W dichalcogenide.", "definitions": "A defect counts as named while its guests stay near their sites and no other atom leaves its own by most of a bond. Other defects of the same atoms, such as swaps, weren't searched in full. Charge transition levels are thermodynamic, between the lowest shapes and spins found at each charge, and include the weakly screened energy of charging a sheet in vacuum. Of the band gaps, only the screened hybrid's and G₀W₀'s have that energy too, so a level just beyond another method's edge (a negative depth) can be inside a free sheet's gap. The screened hybrid's depths can be a few tenths of an eV too large, as its gap is mostly wider than G₀W₀'s and lacks spin–orbit coupling. A substrate or a dielectric would narrow the gap, and make donors and acceptors shallower. A carrier spreads over the cell if its mean weight on the outer half of the atoms is over 60% of that on all. A charge that is only such a carrier isn't counted, and a method that doesn't hold a charge has no value for its levels. A defect that is positive at mid-gap acts as a donor, and one that is negative as an acceptor, while a neutral one may still be a deep trap. There two charges are given where a level lies within 0.1 eV, and a neutral defect's spread carrier counts as given up. The screening length is 2π times the in-plane polarisability. One-electron levels are Kohn–Sham eigenvalues above that method's valence band, aligned by the far atoms with no charge correction. They're among the ten bands on either side of the last filled one, less those that spread over the cell. Without spin or spin–orbit coupling each holds two electrons. HSE06's solid reservoirs have r²SCAN+rVV10's cells, which are scaled to its own minimum unless they hold layers, chains or molecules. In a limit that is rich in one of the host's elements, the monolayer sets the other's, and no further compound is considered. A method in which the monolayer is unstable against its elements has no such limits. Heights count from the bent sheet, and nearest atoms are in Å from the defect's middle, with z along the normal. Moments are Hirshfeld's. A small v is a vacancy.", "notes": ["In HSE06 and r²SCAN+rVV10 neutral W_ad is metastable, since the same atoms are lower as another defect, which is described at the end. No barrier between them was calculated, and no other neutral value is of that form.", "W_ad(-1) has another spin within 0.05 eV in HSE06, so its spin is undecided.", "In HSE06 the level to the charge +2 lies well inside the valence band, and isn't listed.", "In HSE06 the level to the charge -2 lies well inside the conduction band, and isn't listed.", "In HSE06 the charge -1 is stable over less than 0.15 eV, which is within the method's error."], "host_values": {"lattice_constants_Å": {"HSE06": [3.096], "r²SCAN+rVV10": [3.107], "rev-vdW-DF2": [3.11]}, "bonds_in_HSE06_Å": {"W–S": [2.39]}, "band_gap_eV": {"HSE06": 2.55, "screened hybrid": 3.12, "r²SCAN+rVV10": 2.11, "rev-vdW-DF2": 1.87, "r²SCAN+rVV10 with spin–orbit coupling": 1.76}, "valence_band_from_the_vacuum_eV": {"HSE06": -6.03, "screened hybrid": -6.36, "r²SCAN+rVV10": -5.87, "rev-vdW-DF2": -5.84, "r²SCAN+rVV10 with spin–orbit coupling": -5.65}, "static_screening_length_in_r²SCAN+rVV10_Å": 36.9, "formation_energy_eV_per_formula_unit": {"HSE06": -2.7, "r²SCAN+rVV10": -2.5, "rev-vdW-DF2": -2.45}}, "formation_energy_when_neutral_eV": {"caution": "Some of these results are doubtful; see the notes after them.", "from bcc W": {"HSE06": 6.97, "r²SCAN+rVV10": 7.0, "rev-vdW-DF2": 7.16}, "W-rich": {"HSE06": 6.97, "r²SCAN+rVV10": 7.0, "rev-vdW-DF2": 7.16}, "S-rich": {"HSE06": 9.66, "r²SCAN+rVV10": 9.51, "rev-vdW-DF2": 9.61}, "notes_on_the_results": {"caution": ["At the charge 0 the same atoms were 2.8 eV lower as another defect, in HSE06, which isn't counted."]}}, "energy_released_as_the_free_neutral_atom_joins_the_sheet_eV": {"HSE06": 0.7, "r²SCAN+rVV10": 1.35, "rev-vdW-DF2": 1.58}, "charge_with_the_Fermi_level_at_mid_gap": {"HSE06": "0", "screened hybrid": "0", "r²SCAN+rVV10": "0", "rev-vdW-DF2": "0"}, "charges_stable_within_the_gap": {"HSE06": [1, 0, -1], "screened hybrid": [1, 0, -1]}, "charge_transition_levels": [{"transition": "(+1/0)", "caution": "Some of these results are doubtful; see the notes after them.", "from_the_vacuum_eV": {"HSE06": -5.1, "screened hybrid": -5.27, "r²SCAN+rVV10": -5.3, "rev-vdW-DF2": -5.26, "r²SCAN+rVV10 with spin–orbit coupling": -5.29}, "above_the_valence_band_eV": {"HSE06": 0.93, "screened hybrid": 1.08, "r²SCAN+rVV10": 0.57, "rev-vdW-DF2": 0.59, "r²SCAN+rVV10 with spin–orbit coupling": 0.36}, "below_the_conduction_band_eV": {"HSE06": 1.62, "screened hybrid": 2.04, "r²SCAN+rVV10": 1.54, "rev-vdW-DF2": 1.29, "r²SCAN+rVV10 with spin–orbit coupling": 1.4}, "notes_on_the_results": {"caution": ["At the charge 0 the same atoms were 2.8 eV lower as another defect, in HSE06, which isn't counted."]}}, {"transition": "(0/-1)", "caution": "Some of these results are doubtful; see the notes after them.", "from_the_vacuum_eV": {"HSE06": -3.49, "screened hybrid": -3.57, "r²SCAN+rVV10": -3.71, "rev-vdW-DF2": -4.21, "r²SCAN+rVV10 with spin–orbit coupling": -3.74}, "above_the_valence_band_eV": {"HSE06": 2.55, "screened hybrid": 2.79, "r²SCAN+rVV10": 2.16, "rev-vdW-DF2": 1.63, "r²SCAN+rVV10 with spin–orbit coupling": 1.91}, "below_the_conduction_band_eV": {"HSE06": 0.0, "screened hybrid": 0.33, "r²SCAN+rVV10": -0.05, "rev-vdW-DF2": 0.24, "r²SCAN+rVV10 with spin–orbit coupling": -0.15}, "notes_on_the_results": {"caution": ["At the charge 0 the same atoms were 2.8 eV lower as another defect, in HSE06, which isn't counted."]}}], "agreement_of_the_methods": "HSE06, r²SCAN+rVV10 and rev-vdW-DF2 agree on the sign of the formation energy from the elements, and span 0.19 eV, or 3% of the largest. HSE06, screened hybrid, r²SCAN+rVV10 and rev-vdW-DF2 agree on its charge at mid-gap. From the vacuum, the 4 functionals' (+1/0) levels span 0.20 eV, or 8% of HSE06's gap. From the vacuum, the 4 functionals' (0/-1) levels span 0.72 eV, or 28% of HSE06's gap.", "states": [{"charge": 1, "method": "HSE06", "net_spin_μB": 5, "structure": "One W lies 1.45 Å beyond the sheet's outer plane of atoms, in line with a site of W along the normal, with 3 S at 2.37 Å and 1 W at 2.97 Å.", "largest_moments_μB": ["W 3.51", "S 0.18", "S 0.17", "S 0.17", "W 0.15", "W 0.09", "W 0.09"], "Bader_charges_e": ["W +0.94"], "one_electron_levels_in_the_gap_eV": {"HSE06": ["0.31: up, filled, 67% on W, 34% on S", "0.40 (×2): up, filled, 74% on W, 26% on S", "1.51: up, empty, 80% on W, 20% on S", "2.02: down, empty, 56% on W, 44% on S", "2.12 (×2): down, empty, 61% on W, 39% on S", "2.23 (×2): down, empty, 60% on W, 40% on S"], "r²SCAN+rVV10 with spin–orbit coupling": ["0.14: filled", "0.19: filled", "0.27: filled", "0.79: empty", "1.18: empty", "1.33: empty", "1.37: empty", "1.46: empty", "1.55: empty"]}, "charge_correction_eV": 0.96, "nearest_atoms": ["W 0.00 0.00 3.09", "S 0.00 1.90 1.69", "S 1.65 -0.96 1.69", "S -1.65 -0.96 1.69", "W 0.00 -0.01 0.12"]}, {"charge": 0, "method": "HSE06", "net_spin_μB": 6, "structure": "One W lies 1.63 Å beyond the sheet's outer plane of atoms, in line with a site of W along the normal, with 3 S at 2.44 Å and 1 W at 3.17 Å.", "largest_moments_μB": ["W 4.25", "W 0.21", "S 0.18", "S 0.18", "S 0.18", "W 0.10", "W 0.10"], "Bader_charges_e": ["W +0.56"], "one_electron_levels_in_the_gap_eV": {"HSE06": ["0.06 (×2): up, filled, 73% on W, 27% on S", "0.72: up, filled, 73% on W, 27% on S", "1.07 (×2): up, filled, 76% on W, 24% on S", "1.29: up, filled, 80% on W, 20% on S", "2.37: down, empty, 52% on W, 48% on S"], "r²SCAN+rVV10 with spin–orbit coupling": ["0.08: filled", "0.58: filled", "0.75: filled", "0.83: filled", "0.94: filled", "1.65: empty"]}, "nearest_atoms": ["W 0.00 0.00 3.26", "S 0.00 1.86 1.68", "S 1.61 -0.93 1.68", "S -1.61 -0.93 1.68", "W 0.00 0.00 0.09"], "next_states_found": [{"higher_by_eV": {"HSE06": 0.37}, "net_spin_μB": 4, "structure": "One W lies 1.32 Å beyond the sheet's outer plane of atoms, in line with a site of W along the normal, with 3 S at 2.26 (×2) and 2.30 Å and 1 W at 2.87 Å."}]}, {"charge": -1, "method": "HSE06", "net_spin_μB": 3, "structure": "One W lies 1.22 Å beyond the sheet's outer plane of atoms, in line with a site of W along the normal, with 3 S at 2.23 (×2) and 2.28 Å and 1 W at 2.75 Å.", "largest_moments_μB": ["W 2.04", "W 0.25", "S 0.09", "S 0.08", "S 0.08", "W 0.06", "W 0.06"], "Bader_charges_e": ["W +0.76"], "one_electron_levels_in_the_gap_eV": {"HSE06": ["0.60: up, filled, 73% on W, 27% on S", "0.67: up, filled, 70% on W, 30% on S", "0.92: up, filled, 65% on W, 35% on S", "1.28 (×2): up, filled, 69% on W, 31% on S", "2.21: up, empty, 70% on W, 30% on S", "1.36: down, filled, 66% on W, 34% on S", "1.42: down, filled, 59% on W, 41% on S", "2.33: down, empty, 58% on W, 42% on S", "2.40: down, empty, 56% on W, 44% on S"], "r²SCAN+rVV10 with spin–orbit coupling": ["0.37: filled", "0.52: filled", "0.68: filled", "0.90: filled", "0.94: filled", "1.04: filled", "1.15: filled", "1.51: empty", "1.60: empty", "1.69: empty"]}, "charge_correction_eV": 0.79, "nearest_atoms": ["W 0.00 0.00 2.89", "S -0.20 1.96 1.84", "S 1.59 -1.15 1.84", "S -1.72 -0.99 1.76", "W -0.10 -0.06 0.14", "S 2.97 1.71 1.68"], "next_states_found": [{"higher_by_eV": {"HSE06": 0.03}, "net_spin_μB": 5, "structure": "One W lies 1.44 Å beyond the sheet's outer plane of atoms, in line with a site of W along the normal, with 3 S at 2.30 (×2) and 2.34 Å and 1 W at 2.97 Å."}, {"higher_by_eV": {"HSE06": 0.12}, "net_spin_μB": 1, "structure": "One W lies 1.21 Å beyond the sheet's outer plane of atoms, in line with a site of W along the normal, with 3 S at 2.22 (×2) and 2.24 Å and 1 W at 2.71 Å."}]}], "lowest_neutral_shapes_of_the_search": [{"method": "r²SCAN+rVV10, roughly, in the small cell", "above_the_lowest_eV": 0.0, "net_spin_μB": 6, "structure": "One W lies 1.57 Å beyond the sheet's outer plane of atoms, in line with a site of W along the normal, with 3 S at 2.41 Å and 1 W at 3.12 Å."}, {"method": "r²SCAN+rVV10, roughly, in the small cell", "above_the_lowest_eV": 0.26, "net_spin_μB": 6, "structure": "One W lies 1.87 Å beyond the sheet's outer plane of atoms, in a hollow, with 3 S at 2.57 Å and 3 W at 3.88 Å."}, {"method": "r²SCAN+rVV10, roughly, in the small cell", "above_the_lowest_eV": 0.48, "net_spin_μB": 2, "structure": "One W lies 1.14 Å beyond the sheet's outer plane of atoms, in line with a site of W along the normal, with 3 S at 2.22, 2.25 and 2.29 Å and 1 W at 2.69 Å. Of the host's atoms, these have drawn apart: S–W from 2.39 to 2.85 Å."}, {"method": "r²SCAN+rVV10, roughly, in the small cell", "above_the_lowest_eV": 0.85, "net_spin_μB": 4, "structure": "One W lies 1.98 Å beyond the sheet's outer plane of atoms, with 3 S at 2.37 and 2.80 (×2) Å."}], "the_same_neutral_atoms_as_another_defect": {"lower_by_eV": {"HSE06": 2.75, "r²SCAN+rVV10": 2.84}, "method": "HSE06", "net_spin_μB": 0, "structure": "One S lies 2.19 Å outwards and 0.39 Å sideways from a site of S, with 1 W at 2.14 Å. From it, that site's other neighbours are 3 W at 3.91 and 4.40 (×2) Å. One W lies 0.35 Å outwards and 0.70 Å sideways from a site of S, with 5 S at 2.14, 2.45 (×2) and 3.20 (×2) Å and 4 W at 2.61 (×2), 3.00 and 3.44 Å."}, "run_times": ["r²SCAN+rVV10 single point in our DFT code (48 atoms): 15 s on 4 vCPUs (AMD EPYC).", "r²SCAN+rVV10 rough relaxations of the search, up to eight in turn, in our DFT code, 22 runs (49 atoms): 85 to 4,541 s each on 4 vCPUs (AMD EPYC, Intel Xeon).", "relaxations with a learned potential, and not DFT (49 atoms): 13 s on one shared H100.", "relaxations with the learned potential PET-MAD, and not DFT (49 atoms): 175 s on 16 vCPUs (AMD EPYC).", "r²SCAN+rVV10 single point in our DFT code, 7 runs (108 to 109 atoms): 39 to 139 s each on 16 vCPUs (AMD EPYC, Intel Xeon).", "r²SCAN+rVV10 relaxation in our DFT code, 17 runs (109 atoms): 59 to 746 s each on 16 vCPUs (AMD EPYC, Intel Xeon).", "HSE06 single point in our DFT code (108 atoms): 9 s on one H200.", "HSE06 relaxation in our DFT code, 13 runs (109 atoms): 14 to 44 s each on one H100.", "r²SCAN+rVV10 search for a lower electronic state in our DFT code, 8 runs (109 atoms): 194 to 3,641 s each on 16 vCPUs (AMD EPYC, Intel Xeon).", "HSE06 search for a lower electronic state in our DFT code, 8 runs (109 atoms): 27 to 172 s each on one H100.", "screened hybrid single point in our DFT code (108 atoms): 482 s on 16 vCPUs (AMD EPYC).", "screened hybrid single point with a search for a lower electronic state in our DFT code, 5 runs (109 atoms): 64 to 99 s each on one H100.", "rev-vdW-DF2 single point in our DFT code (108 atoms): 51 s on 16 vCPUs (AMD EPYC 9755).", "rev-vdW-DF2 relaxation with a search for a lower electronic state in our DFT code, 5 runs (109 atoms): 169 to 337 s each on 16 vCPUs (AMD EPYC, AMD EPYC 9755, Intel Xeon).", "r²SCAN+rVV10 spin–orbit single point in our DFT code (108 atoms): 10 s on one H100.", "r²SCAN+rVV10 spin–orbit single point with a search for a lower electronic state in our DFT code, 5 runs (109 atoms): 35 to 44 s each on one H100."]}